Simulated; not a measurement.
{"material": "Sb(0001) on Ta-ended TaN(0001) (tungsten carbide structure)", "family": "metal films on conducting carbides and nitrides", "design": {"metal": "Sb(0001)", "substrate": "theta-TaN(0001):Ta"}, "interface": "Sb(0001) on Ta-ended TaN(0001) (tungsten carbide structure)", "metal_structure": "α-arsenic", "model": "A clean film on a clean face, at 0 K. It is strained to a common cell with at least six of its atoms to a layer, and never to a smaller one or a multiple of that, even where the two lattices match, so it usually meets the face at many different sites. The work of adhesion is the work to part them, or twice the metal's surface energy if that is less. The contact angle follows from it by the Young–Dupré equation.", "method": "r²SCAN+rVV10 with PAW at 450 eV, in the DFT code. The learned potential PET-MAD searched for the face's reconstruction and the film's placing, and DFT relaxed the lowest that it found, with the ceramic's lower half held and the film's outer layers rigid. There is no dipole correction. Each material's crystal and surface energy, and an insulator's band edges, were calculated once beforehand, and aren't among this design's timed runs.", "check_against_measurements": {"summary": "The work of adhesion was compared with published wetting, mostly read at second hand (Samsonov 1980, Xiao 1996, Nicholas 1998, Frage 2002, and others). Nearly all is of liquid drops, whose works were divided by 0.78, the median ratio of the liquids' measured tensions to the calculated surface energies. Only six pairs on these crystals were scored, too few for a verdict. Changes between Ag, Cu, Co and Ni on TiN were 0.89 J/m² off, against 1.68 for predicting none. The one change of substrate was 2.7 J/m² off, against a single doubtful angle for Co on ZrN, so the least change is supported only for a change of metal. On TiN and TiC, Ag, Cu, Co and Sn came out 0.5 to 1.2 J/m² too high. Pairs that reacted in the laboratory or were disputed were left out, though some are allowed here, such as Co on TiC. The angle was not scored, and the height is unchecked. Those six are all on the rock salt structure. Two that were found later, Cu on Mo₂C and Ag on Ti₂SnC, were missed by 0.1 and 0.2 J/m². The second was calculated to wet fully, so its value is just twice silver's surface energy. The other structures are unchecked, as are films of Sb, Bi and compounds.", "properties": {"work of adhesion": {"bar": "missed, with an error in a change of 1.30 J/m² where at most 0.45 was allowed, on 4 independent changes where 8 were needed", "least_change_taken_as_resolved": "1.5 J/m²"}}}, "warnings": ["This face's ending names its highest atoms, or an ionic crystal's highest cation, which needn't make up its whole outer plane."], "work_of_adhesion_J_per_m2": 0.6, "work_to_part_J_per_m2": 2.11, "work_to_part_before_sides_relax_J_per_m2": 2.46, "work_to_part_by_PET_MAD_J_per_m2": 2.42, "given_back_as_sides_relax_J_per_m2": {"film": 0.32, "ceramic": 0.03}, "contact_angle_degrees": 0, "metal_surface_energy_J_per_m2": 0.3, "ceramic_surface_energy_mean_of_both_faces_J_per_m2": 4.51, "first_layer_above_highest_ceramic_atom_angstrom": 2.41, "first_layer_to_nearest_ceramic_atom": {"Sb–Ta": {"least_angstrom": 2.68, "mean_angstrom": 2.76, "film_atoms": 7, "film_atoms_near_the_least": 7, "near_means_within_angstrom": 0.35}, "Sb–N": {"least_angstrom": 3.75, "mean_angstrom": 4.03, "film_atoms": 7, "film_atoms_near_the_least": 3, "near_means_within_angstrom": 0.35}}, "in_the_top_angstrom_of_a_cell_of_the_bare_face": "1 Ta", "area_angstrom2": 118.9, "film_principal_strains": [0.0235, 0.0235], "angle_as_laid_between_film_shortest_in_plane_bond_and_face_shortest_repeat_degrees": 19.1, "k_mesh": [3, 3, 1], "crystals": ["TaN is indexed in P-6m2, with a = 2.930 Å, c = 2.880 Å, as DFT relaxed it. It started from the Crystallography Open Database's entry 1538016, which PET-MAD relaxed first.", "Sb is indexed in R-3m, with a = 4.328 Å, c = 11.344 Å, as DFT relaxed it. It started from the Crystallography Open Database's entry 9009655, which PET-MAD relaxed first."], "structure_relaxed_by_PET_MAD": {"cell_angstrom": [[-5.86, -10.149, 0.0], [11.719, 0.0, 0.0], [0.0, 0.0, 29.26]], "elements": ["Ta", "Ta", "Ta", "Ta", "Ta", "Ta", "Ta", "Ta", "Ta", "Ta", "Ta", "Ta", "Ta", "Ta", "Ta", "Ta", "N", "N", "N", "N", "N", "N", "N", "N", "N", "N", "N", "N", "N", "N", "N", "N", "Ta", "Ta", "Ta", "Ta", "Ta", "Ta", "Ta", "Ta", "Ta", "Ta", "Ta", "Ta", "Ta", "Ta", "Ta", "Ta", "N", "N", "N", "N", "N", "N", "N", "N", "N", "N", "N", "N", "N", "N", "N", "N", "Ta", "Ta", "Ta", "Ta", "Ta", "Ta", "Ta", "Ta", "Ta", "Ta", "Ta", "Ta", "Ta", "Ta", "Ta", "Ta", "N", "N", "N", "N", "N", "N", "N", "N", "N", "N", "N", "N", "N", "N", "N", "N", "Sb", "Sb", "Sb", "Sb", "Sb", "Sb", "Sb", "Sb", "Sb", "Sb", "Sb", "Sb", "Sb", "Sb", "Sb", "Sb", "Sb", "Sb", "Sb", "Sb", "Sb", "Sb", "Sb", "Sb", "Sb", "Sb", "Sb", "Sb", "Sb", "Sb", "Sb", "Sb", "Sb", "Sb", "Sb", "Sb", "Sb", "Sb", "Sb", "Sb", "Sb", "Sb"], "positions_angstrom": [[-5.851, -10.14, 12.34], [-2.947, -10.163, 12.377], [-0.003, -10.162, 12.433], [2.932, -10.152, 12.397], [-1.454, -2.535, 12.431], [1.469, -2.532, 12.401], [4.403, -2.547, 12.406], [7.34, -2.554, 12.338], [-2.951, -5.083, 12.381], [0.017, -5.086, 12.381], [2.923, -5.078, 12.401], [5.861, -5.058, 12.376], [-4.382, -7.632, 12.385], [-1.46, -7.595, 12.382], [1.45, -7.615, 12.338], [4.386, -7.606, 12.433], [8.803, -1.686, 10.932], [-0.007, -1.696, 10.937], [2.929, -1.703, 10.937], [5.859, -1.683, 10.94], [7.319, -4.236, 10.908], [-1.464, -4.229, 10.953], [1.473, -4.225, 10.937], [4.386, -4.223, 10.936], [5.858, -6.766, 10.953], [-2.931, -6.768, 10.917], [-0.005, -6.757, 10.91], [2.937, -6.77, 10.938], [4.383, -9.296, 10.934], [-4.387, -9.304, 10.911], [-1.466, -9.303, 10.952], [1.461, -9.317, 10.934], [-0.001, 0.001, 9.481], [2.932, -0.001, 9.49], [5.858, -0.0, 9.501], [8.79, 0.001, 9.491], [-1.463, -2.538, 9.501], [1.464, -2.538, 9.494], [4.395, -2.535, 9.495], [7.325, -2.536, 9.48], [-2.928, -5.074, 9.488], [0.0, -5.071, 9.49], [2.931, -5.074, 9.494], [5.857, -5.075, 9.489], [-4.396, -7.61, 9.489], [-1.465, -7.613, 9.488], [1.465, -7.612, 9.481], [4.395, -7.61, 9.502], [8.79, -1.692, 8.089], [0.0, -1.692, 8.089], [2.93, -1.692, 8.089], [5.86, -1.692, 8.089], [7.325, -4.229, 8.089], [-1.465, -4.229, 8.089], [1.465, -4.229, 8.089], [4.395, -4.229, 8.089], [5.86, -6.766, 8.089], [-2.93, -6.766, 8.089], [0.0, -6.766, 8.089], [2.93, -6.766, 8.089], [4.395, -9.303, 8.089], [-4.395, -9.303, 8.089], [-1.465, -9.303, 8.089], [1.465, -9.303, 8.089], [0.0, -0.0, 6.539], [2.93, -0.0, 6.539], [5.86, -0.0, 6.539], [8.79, -0.0, 6.539], [-1.465, -2.537, 6.539], [1.465, -2.537, 6.539], [4.395, -2.537, 6.539], [7.325, -2.537, 6.539], [-2.93, -5.075, 6.539], [0.0, -5.075, 6.539], [2.93, -5.075, 6.539], [5.86, -5.075, 6.539], [-4.394, -7.612, 6.539], [-1.465, -7.612, 6.539], [1.465, -7.612, 6.539], [4.395, -7.612, 6.539], [8.79, -1.691, 5.5], [0.001, -1.691, 5.5], [2.931, -1.691, 5.5], [5.861, -1.691, 5.5], [7.326, -4.228, 5.5], [-1.464, -4.228, 5.5], [1.466, -4.228, 5.5], [4.396, -4.228, 5.5], [5.861, -6.766, 5.5], [-2.929, -6.766, 5.5], [0.001, -6.766, 5.5], [2.931, -6.766, 5.5], [4.396, -9.303, 5.5], [-4.394, -9.303, 5.5], [-1.464, -9.303, 5.5], [1.466, -9.303, 5.5], [-1.991, -9.063, 14.773], [-2.966, -13.551, 14.817], [1.041, -11.938, 14.861], [5.306, -10.818, 14.871], [-3.588, -17.864, 14.881], [0.439, -16.592, 14.775], [-7.296, -14.94, 14.774], [0.421, -9.638, 16.419], [-0.468, -13.991, 16.394], [3.693, -12.579, 16.414], [-3.832, -11.154, 16.362], [-1.259, -18.401, 16.419], [-8.809, -16.928, 16.488], [-4.603, -15.496, 16.381], [-4.642, -8.71, 18.468], [-5.479, -13.059, 18.468], [-1.294, -11.609, 18.468], [2.892, -10.16, 18.468], [-6.316, -17.409, 18.468], [-2.131, -15.959, 18.468], [2.055, -14.509, 18.468], [-2.131, -9.193, 19.979], [-2.968, -13.543, 19.979], [1.218, -12.093, 19.979], [5.403, -10.643, 19.979], [-3.805, -17.892, 19.979], [0.381, -16.442, 19.979], [-7.153, -14.992, 19.979], [0.381, -9.676, 22.25], [-0.456, -14.026, 22.25], [3.729, -12.576, 22.25], [-3.805, -11.126, 22.25], [-1.294, -18.376, 22.25], [-8.827, -16.926, 22.25], [-4.642, -15.476, 22.25], [-4.642, -8.71, 23.76], [-5.479, -13.059, 23.76], [-1.294, -11.609, 23.76], [2.892, -10.16, 23.76], [-6.316, -17.409, 23.76], [-2.131, -15.959, 23.76], [2.055, -14.509, 23.76]]}, "structure_relaxed_by_DFT": {"cell_angstrom": [[-5.86, -10.149, 0.0], [11.719, 0.0, 0.0], [0.0, 0.0, 29.26]], "elements": ["Ta", "Ta", "Ta", "Ta", "Ta", "Ta", "Ta", "Ta", "Ta", "Ta", "Ta", "Ta", "Ta", "Ta", "Ta", "Ta", "N", "N", "N", "N", "N", "N", "N", "N", "N", "N", "N", "N", "N", "N", "N", "N", "Ta", "Ta", "Ta", "Ta", "Ta", "Ta", "Ta", "Ta", "Ta", "Ta", "Ta", "Ta", "Ta", "Ta", "Ta", "Ta", "N", "N", "N", "N", "N", "N", "N", "N", "N", "N", "N", "N", "N", "N", "N", "N", "Ta", "Ta", "Ta", "Ta", "Ta", "Ta", "Ta", "Ta", "Ta", "Ta", "Ta", "Ta", "Ta", "Ta", "Ta", "Ta", "N", "N", "N", "N", "N", "N", "N", "N", "N", "N", "N", "N", "N", "N", "N", "N", "Sb", "Sb", "Sb", "Sb", "Sb", "Sb", "Sb", "Sb", "Sb", "Sb", "Sb", "Sb", "Sb", "Sb", "Sb", "Sb", "Sb", "Sb", "Sb", "Sb", "Sb", "Sb", "Sb", "Sb", "Sb", "Sb", "Sb", "Sb", "Sb", "Sb", "Sb", "Sb", "Sb", "Sb", "Sb", "Sb", "Sb", "Sb", "Sb", "Sb", "Sb", "Sb"], "positions_angstrom": [[-5.859, -10.141, 12.33], [-2.983, -10.171, 12.351], [0.017, -10.168, 12.397], [2.93, -10.149, 12.348], [-1.457, -2.514, 12.397], [1.46, -2.552, 12.378], [4.383, -2.526, 12.378], [7.332, -2.543, 12.33], [-2.953, -5.065, 12.402], [0.041, -5.109, 12.353], [2.942, -5.07, 12.378], [5.864, -5.019, 12.355], [-4.394, -7.636, 12.401], [-1.446, -7.6, 12.403], [1.457, -7.615, 12.331], [4.368, -7.616, 12.398], [8.796, -1.68, 10.91], [-0.002, -1.701, 10.917], [2.923, -1.705, 10.92], [5.852, -1.686, 10.916], [7.331, -4.23, 10.904], [-1.46, -4.227, 10.95], [1.478, -4.227, 10.92], [4.385, -4.217, 10.921], [5.854, -6.761, 10.951], [-2.93, -6.766, 10.943], [-0.006, -6.772, 10.904], [2.938, -6.762, 10.917], [4.38, -9.303, 10.91], [-4.398, -9.296, 10.903], [-1.467, -9.309, 10.951], [1.471, -9.315, 10.911], [-0.002, 0.0, 9.477], [2.929, 0.001, 9.488], [5.857, 0.001, 9.496], [8.789, 0.0, 9.481], [-1.465, -2.54, 9.496], [1.464, -2.538, 9.489], [4.394, -2.536, 9.49], [7.325, -2.536, 9.477], [-2.928, -5.076, 9.497], [-0.001, -5.075, 9.488], [2.931, -5.074, 9.49], [5.86, -5.075, 9.489], [-4.395, -7.609, 9.497], [-1.467, -7.614, 9.498], [1.465, -7.614, 9.478], [4.397, -7.61, 9.497], [8.79, -1.692, 8.089], [0.0, -1.692, 8.089], [2.93, -1.692, 8.089], [5.86, -1.692, 8.089], [7.325, -4.229, 8.089], [-1.465, -4.229, 8.089], [1.465, -4.229, 8.089], [4.395, -4.229, 8.089], [5.86, -6.766, 8.089], [-2.93, -6.766, 8.089], [0.0, -6.766, 8.089], [2.93, -6.766, 8.089], [4.395, -9.303, 8.089], [-4.395, -9.303, 8.089], [-1.465, -9.303, 8.089], [1.465, -9.303, 8.089], [0.0, -0.0, 6.539], [2.93, -0.0, 6.539], [5.86, -0.0, 6.539], [8.79, -0.0, 6.539], [-1.465, -2.537, 6.539], [1.465, -2.537, 6.539], [4.395, -2.537, 6.539], [7.325, -2.537, 6.539], [-2.93, -5.075, 6.539], [0.0, -5.075, 6.539], [2.93, -5.075, 6.539], [5.86, -5.075, 6.539], [-4.394, -7.612, 6.539], [-1.465, -7.612, 6.539], [1.465, -7.612, 6.539], [4.395, -7.612, 6.539], [8.79, -1.691, 5.5], [0.001, -1.691, 5.5], [2.931, -1.691, 5.5], [5.861, -1.691, 5.5], [7.326, -4.228, 5.5], [-1.464, -4.228, 5.5], [1.466, -4.228, 5.5], [4.396, -4.228, 5.5], [5.861, -6.766, 5.5], [-2.929, -6.766, 5.5], [0.001, -6.766, 5.5], [2.931, -6.766, 5.5], [4.396, -9.303, 5.5], [-4.394, -9.303, 5.5], [-1.464, -9.303, 5.5], [1.466, -9.303, 5.5], [-1.71, -9.491, 14.686], [-2.919, -13.528, 14.85], [1.257, -12.075, 14.933], [5.404, -10.612, 14.934], [-3.78, -17.908, 14.937], [-0.021, -16.636, 14.691], [-7.061, -14.502, 14.686], [0.508, -9.754, 16.49], [-0.479, -13.868, 16.523], [3.776, -12.433, 16.481], [-3.914, -11.276, 16.534], [-1.394, -18.414, 16.489], [-8.772, -16.926, 14.966], [-4.427, -15.497, 16.52], [-4.617, -8.697, 18.489], [-5.454, -13.046, 18.489], [-1.268, -11.596, 18.489], [2.917, -10.146, 18.489], [-6.291, -17.396, 18.489], [-2.106, -15.946, 18.489], [2.08, -14.496, 18.489], [-2.106, -9.18, 20.0], [-2.943, -13.53, 20.0], [1.243, -12.08, 20.0], [5.428, -10.63, 20.0], [-3.78, -17.879, 20.0], [0.406, -16.429, 20.0], [-7.128, -14.98, 20.0], [0.406, -9.663, 22.271], [-0.431, -14.013, 22.271], [3.754, -12.563, 22.271], [-3.78, -11.113, 22.271], [-1.268, -18.363, 22.271], [-8.802, -16.913, 22.271], [-4.617, -15.463, 22.271], [-4.617, -8.697, 23.781], [-5.454, -13.046, 23.781], [-1.268, -11.596, 23.781], [2.917, -10.146, 23.781], [-6.291, -17.396, 23.781], [-2.106, -15.946, 23.781], [2.08, -14.496, 23.781]]}, "work_of_adhesion_is_capped": "The calculated work to part is larger than the metal's own work of cohesion, so the work of adhesion is the latter. The work to part is the interface's, and a margin of under about 0.1 J/m² doesn't settle which would break first.", "run_times": ["search of a film's placings with PET-MAD (138 atoms): 147 s on 16 vCPUs (AMD EPYC).", "r²SCAN+rVV10 relaxation of a slab, 5 runs (42 to 138 atoms): 73 to 2,671 s each on 16 vCPUs (AMD EPYC, Intel Xeon)."]}